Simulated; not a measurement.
{"formula": "NbCo2", "space_group": "Fd-3m", "property": "plasma frequency and Fermi velocity", "method": {"name": "r²SCAN", "program": "The DFT code and BoltzTraP2 26.3.1", "known_error": "In our tests on 28 metals, its plasma frequencies missed the measured ones by 13% in the median and were mostly too high, most of all in the magnets Fe and FeSn, at 1.7 and 2.6 times the measured."}, "notes": ["BoltzTraP2 interpolated the bands from 104 irreducible k-points. The sums over the Fermi surface are at 300 K, without spin–orbit coupling. The plasma frequency is Drude's, unscreened. All electrons are taken to have one mean free path λ, which isn't calculated. Correlations that make electrons heavier are left out.", "These are the figures of the magnetic order that is given, and can change much with that order.", "The remaining notes are on the crystal's structure and ground state.", "r²SCAN puts the magnetic metals Cr, Fe and Co too low in energy beside many of their compounds, so one that has been made can seem unstable, most of all where that element is among its competing phases.", "r²SCAN can give a metal moments that are too large, or that the real one lacks, and can choose the wrong order."], "values": {"plasma_frequency_eV": 3.32, "rms_fermi_velocity_1e5_m_per_s": 2.89, "resistivity_times_mean_free_path_1e-16_ohm_m2": 14.0, "spin_polarisation_of_current_percent": 20}, "structure": {"origin_choice": 2, "cell": {"a": 6.777}, "sites": [["Nb", "8a", 0.125, 0.125, 0.125], ["Co", "16d", 0.5, 0.5, 0.5]], "relaxed_in": "r²SCAN", "starting_structure": "a measured one from the Crystallography Open Database"}, "ground_state": {"method": "r²SCAN", "program": "dft", "energy_above_hull_meV_per_atom": 15, "magnetic_order": "ferromagnetic"}, "notes_on_the_results": {"notes": ["The mean plasma frequency is 2.57 eV for the majority spin and 2.10 eV for the minority spin, which add in squares. In these sums the two spins have 0.34 and 0.31 states per eV and atom, with root-mean-square velocities of 3.11 and 2.63 × 10⁵ m/s. With one relaxation time, the current's spin polarisation is 20%, in favour of the majority spin."]}, "run_times": {"this_property": ["r²SCAN single point with band energies, 2 runs (6 atoms, 11×11×11 k-mesh, spin-polarised): 26 s (bands at 104 k-points) and 39 s (bands at 45 k-points) on 4 vCPUs (AMD EPYC).", "r²SCAN single point with band energies (6 atoms, 11×11×11 k-mesh, bands at 320 k-points, spin-polarised): 10 s on 16 vCPUs (AMD EPYC).", "BoltzTraP2, band interpolation and Boltzmann transport, 2 runs (6 atoms, 15 bands): 7 s (45 irreducible k-points) and 7 s (104 irreducible k-points) on 4 vCPUs (AMD EPYC).", "Together these used 7.9 vCPU-minutes."]}}